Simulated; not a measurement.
{"formula": "SrSnF6", "space_group": "R-3m", "property": "band gap", "method": {"name": "HSE06, without phonons or spin–orbit coupling, but for the values that name the coupling", "program": "dft"}, "notes": ["The change that spin–orbit coupling makes to the gap is from HSE06 made self-consistent with it."], "caution": "The crystal's structure or ground state is in some doubt; see the notes after the results.", "structure": {"cell": {"a": 7.26, "c": 7.224}, "sites": [["Sr", "3a", 0, 0, 0], ["Sn", "3b", 0, 0, 0.5], ["F", "18h", 0.1221, 0.8779, 0.6704]], "relaxed_in": "r²SCAN", "starting_structure": "a calculated one from the Open Quantum Materials Database"}, "values": {"band_gap_eV": 7.27, "gap_type": "direct", "valence_top_at": "Γ", "conduction_bottom_at": "Γ", "least_direct_gap_eV": 7.27, "band_gap_with_spin_orbit_eV": 7.28, "least_direct_gap_with_spin_orbit_eV": 7.28}, "ground_state": {"method": "r²SCAN", "program": "dft", "energy_above_hull_meV_per_atom": 23, "band_gap_eV": 5.81, "band_gap_with_spin_orbit_eV": 5.82, "magnetic_order": "none"}, "notes_on_the_results": {"notes": ["The remaining notes are on the crystal's structure and ground state.", "The crystal lies 23 meV per atom above another structure of this formula, one from our own calculations in space group P4_2/m."], "on_the_method": {"known_error": "In our tests on 19 halides to which it gave over 6 eV, HSE06 was 2 eV narrower than the measured gap on average."}}, "run_times": {"this_property": ["HSE06 single point with band energies (8 atoms, 54 k-points, bands at 2 k-points): 14 s on 16 vCPUs (Intel Xeon).", "HSE06 single point (8 atoms, 54 k-points): 13 s on 16 vCPUs (Intel Xeon).", "HSE06+SOC single point (8 atoms, 54 k-points): 48 s on 16 vCPUs (Intel Xeon).", "Together these used 20 vCPU-minutes."]}}